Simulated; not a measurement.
{"formula": "HgCdSe2", "space_group": "I-42d", "property": "electric field gradients and quadrupole couplings", "method": {"name": "r²SCAN+rVV10", "program": "dft", "known_error": "These runs use's own PAW data, which differ from the ground state's."}, "notes": ["The gradients are for atoms at rest. Vzz is the tensor's principal value of largest size. A coupling is the size of eQVzz/h, for the isotope's tabulated quadrupole moment Q (Stone, IAEA, INDC(NDS)-0833, 2021).", "Spin–orbit coupling is left out, which can move the gradients at and beside Hg. In our tests it moved some heavy elements' by next to nothing, and Bi's in Bi₂Se₃ by over half.", "We haven't compared a gradient at Hg with measurement, so the known error doesn't cover it.", "The remaining notes are on the crystal's structure and ground state.", "The ground state's two gaps alone don't show whether spin–orbit coupling has inverted the bands."], "caution": "Some of these results are doubtful; see the notes after them.", "values": {"sites": {"Hg": {"Vzz_1e21_V_per_m2": 0.196, "asymmetry": 0.0, "Vzz_axis": "along c", "isotope": "201Hg", "quadrupole_coupling_size_MHz": 1.83, "highest_NQR_line_MHz": 0.915}, "Cd": {"Vzz_1e21_V_per_m2": -0.27, "asymmetry": 0.0}, "Se": {"Vzz_1e21_V_per_m2": -5.42, "asymmetry": 0.99}}}, "structure": {"cell": {"a": 6.117, "c": 12.268}, "sites": [["Hg", "4a", 0, 0, 0], ["Cd", "4b", 0, 0, 0.5], ["Se", "8d", 0.2531, 0.25, 0.125]], "relaxed_in": "r²SCAN+rVV10", "starting_structure": "a calculated one from the Alexandria database"}, "ground_state": {"method": "r²SCAN+rVV10", "program": "dft", "energy_above_hull_meV_per_atom": 17, "magnetic_order": "none"}, "notes_on_the_results": {"notes": ["Where the asymmetry is near 1, Vzz's sign and axis say little.", "The remaining notes are on the crystal's structure and ground state.", "In r²SCAN+rVV10, a gap as narrow as this crystal's is often half the real one, or less."]}, "run_times": {"this_property": ["r²SCAN+rVV10 single point with electric field gradients (8 atoms, 200 k-points): 27 s on 4 vCPUs (Intel Xeon)."]}}